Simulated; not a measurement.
{"formula": "La2Fe3IrGe4", "space_group": "P-4m2", "property": "plasma frequency and Fermi velocity", "method": {"name": "r²SCAN", "program": "The DFT code and BoltzTraP2 26.3.1", "known_error": "In our tests on 28 metals, its plasma frequencies missed the measured ones by 13% in the median and were mostly too high, most of all in the magnets Fe and FeSn, at 1.7 and 2.6 times the measured."}, "notes": ["BoltzTraP2 interpolated the bands from 680 irreducible k-points. The sums over the Fermi surface are at 300 K, without spin–orbit coupling, averaged over magnetic domains. The plasma frequency is Drude's, unscreened. All electrons are taken to have one mean free path λ, which isn't calculated. Correlations that make electrons heavier are left out.", "These are the figures of the magnetic order that is given, and can change much with that order.", "The remaining notes are on the crystal's structure and ground state.", "r²SCAN puts the magnetic metals Cr, Fe and Co too low in energy beside many of their compounds, so one that has been made can seem unstable, most of all where that element is among its competing phases.", "r²SCAN can give a metal moments that are too large, or that the real one lacks, and can choose the wrong order."], "caution": "The crystal's structure or ground state is in some doubt; see the notes after the results.", "values": {"plasma_frequency_eV": 1.56, "rms_fermi_velocity_1e5_m_per_s": 2.14, "resistivity_times_mean_free_path_1e-16_ohm_m2": 47.1, "lowest_plasma_frequency_eV": 1.37, "highest_plasma_frequency_eV": 1.89, "resistivity_times_mean_free_path_along_best_axis_1e-16_ohm_m2": 35.5, "resistivity_times_mean_free_path_along_worst_axis_1e-16_ohm_m2": 56.4}, "structure": {"cell": {"a": 4.17, "c": 10.639}, "sites": [["La", "2g", 0, 0.5, 0.2478], ["Fe", "1a", 0, 0, 0], ["Fe", "1b", 0.5, 0.5, 0], ["Fe", "1c", 0.5, 0.5, 0.5], ["Ir", "1d", 0, 0, 0.5], ["Ge", "2g", 0, 0.5, 0.6243], ["Ge", "2g", 0, 0.5, 0.8783]], "relaxed_in": "r²SCAN", "starting_structure": "a calculated one, made by putting other elements into a structure from the Materials Project or the Crystallography Open Database and relaxing it with the learned potential PET-OMat"}, "ground_state": {"method": "r²SCAN", "program": "dft", "energy_above_hull_meV_per_atom": 64, "magnetic_order": "antiferromagnetic"}, "notes_on_the_results": {"notes": ["The plasma frequency is 1.37 eV in the ab plane and 1.89 along c, with a root mean square of 1.56. On their own k-mesh, these sums have 0.38 states per eV and atom at the Fermi level.", "The resistivity times λ is 56.4 × 10⁻¹⁶ Ω m² in the ab plane and 35.5 along c, with a harmonic mean of 47.1.", "The remaining notes are on the crystal's structure and ground state.", "In its magnetic order, a distortion strains the crystal by up to 1.3%, which is averaged out in the structure that is given."]}, "run_times": {"this_property": ["r²SCAN single point with band energies, 8 runs (20 atoms, 288 k-points, spin-polarised): from 68 s (bands at 50 k-points) to 4.5 min (bands at 320 k-points) on 16 vCPUs (AMD EPYC), summing to 27 min.", "BoltzTraP2, band interpolation and Boltzmann transport, 4 runs (20 atoms, 16 bands): from 4 s (252 irreducible k-points) to 5 s (680 irreducible k-points) on 4 vCPUs (AMD EPYC), summing to 19 s.", "Together these used 7.2 vCPU-hours."]}}